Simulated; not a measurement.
{"formula": "SrScZrPt2", "space_group": "I-4m2", "property": "relaxed structure and formation energy", "method": {"name": "r²SCAN", "program": "dft", "known_error": "On alloys and other crystals with few anions or none in our tests, it missed measured formation enthalpies by 0.05 eV per atom and volumes by 1.5% on average. Its competing phases and elements may have used any of our builds. Put on one zero, their energies agreed within 0.13 meV per atom in nine of ten, but about one magnetic run in fifty ended in another state."}, "notes": ["A learned potential took the relaxation's first steps, and DFT finished it. No distortion of lower symmetry was looked for, except any that an order of spins or orbitals brings, so the crystal may be unstable against one.", "The values with spin–orbit coupling rest on a further run, with no atom moved. All the others leave it out.", "The hull is built from a list of measured and predicted phases of these elements, in the same method. Most of those were relaxed by a learned potential and then loosely by DFT, which in a few left the potential's cell as it was.", "In our tests the cohesive energies of 22 transition metals missed by 0.4 eV per atom on average, and a compound carries its elements' errors in proportion.", "The states at the Fermi level are averaged over about 0.1 eV.", "Our list of phases has no other structure of this formula, so none was compared."], "structure": {"cell": {"a": 4.609, "c": 11.085}, "sites": [["Sr", "2a", 0, 0, 0], ["Sc", "2c", 0, 0.5, 0.25], ["Zr", "2d", 0, 0.5, 0.75], ["Pt", "4e", 0, 0, 0.3792]], "relaxed_in": "r²SCAN", "before_relaxation": {"source": "a calculated one from the Alexandria database", "space_group": "I-4m2", "cell": {"a": 4.621, "c": 11.201}, "sites": [["Sr", "2a", 0, 0, 0], ["Sc", "2c", 0, 0.5, 0.25], ["Zr", "2d", 0, 0.5, 0.75], ["Pt", "4e", 0, 0, 0.3787]]}}, "values": {"formation_energy_eV_per_atom": -0.975, "energy_above_hull_meV_per_atom": 47, "cohesive_energy_eV_per_atom": 5.55, "band_gap_eV": 0.0, "states_at_fermi_level_per_eV_per_atom": 0.91, "unenhanced_sommerfeld_coefficient_mJ_per_K2_per_mol_of_atoms": 2.15, "density_g_per_cm3": 8.66, "volume_Å3_per_atom": 23.55, "magnetic_order": "none", "formation_energy_with_spin_orbit_eV_per_atom": -0.971, "band_gap_with_spin_orbit_eV": 0.0, "states_at_fermi_level_with_spin_orbit_per_eV_per_atom": 0.88, "dimensions_of_bonding": 3, "is_polar": false, "nearest_neighbours_Å": {"Pt–Pt": 2.68, "Sc–Pt": 2.71, "Zr–Pt": 2.71, "Sr–Pt": 3.52}, "neighbours": {"Sr": "8 Pt at 3.52 Å, 4 Sc at 3.60 Å and 4 Zr at 3.60 Å", "Sc": "4 Pt at 2.71 Å, 4 Zr at 3.26 Å and 4 Sr at 3.60 Å [distorted cuboctahedron]", "Zr": "4 Pt at 2.71 Å, 4 Sc at 3.26 Å and 4 Sr at 3.60 Å [distorted cuboctahedron]", "Pt": "1 Pt at 2.68 Å, 2 Sc at 2.71 Å, 2 Zr at 2.71 Å and 4 Sr at 3.52 Å"}, "lowest_mixture_of_other_formulas": [{"formula": "ScPt", "space_group": "Cmcm", "share_of_atoms": 0.3, "formation_energy_eV_per_atom": -1.32, "structure_is_from": "OQMD"}, {"formula": "ZrPt", "space_group": "Cmcm", "share_of_atoms": 0.3, "formation_energy_eV_per_atom": -1.207, "structure_is_from": "the Materials Project"}, {"formula": "Sr4Pt", "space_group": "Cmce", "share_of_atoms": 0.25, "formation_energy_eV_per_atom": -0.469, "structure_is_from": "Alexandria"}, {"formula": "ScZrPt", "space_group": "Pnma", "share_of_atoms": 0.15, "formation_energy_eV_per_atom": -0.979, "structure_is_from": "our own calculations"}], "energy_above_that_mixture_meV_per_atom": 47}, "notes_on_the_results": {"notes": ["The formation energy is relative to fcc Sr (ferromagnetic in r²SCAN, unlike the real metal; the moments lower that metal by about 8 meV per Sr atom), hcp Sc (ferromagnetic in r²SCAN, unlike the real metal; the moments lower that metal by about 40 meV per Sc atom), ω-Zr (lower in r²SCAN than its usual form) and fcc Pt.", "The ScPt in the mixture lies 15 meV per atom below a measured form, which is in space group Pm-3m (COD 1523662).", "No lower state came from starting with parallel or opposed spins."]}, "run_times": {"relaxation_and_ground_state": ["The learned potential PET-MAD, first guess at the structure, which DFT may not use (5 atoms): 17 s on 4 vCPUs (AMD EPYC).", "r²SCAN single point, 14 runs: from 7 s (5 atoms, 256 k-points, light settings) to 25 s (10 atoms, 128 k-points, spin-polarised, light settings) on 4 vCPUs (AMD EPYC), summing to 3.4 min.", "r²SCAN single point (10 atoms, 128 k-points, spin-polarised, light settings): 14 s on 16 vCPUs (AMD EPYC).", "r²SCAN relaxation (5 atoms, 400 k-points, 5 steps): 18 s on 4 vCPUs (AMD EPYC).", "r²SCAN single point with band energies (5 atoms, 400 k-points, bands at 172 k-points): 23 s on 4 vCPUs (AMD EPYC).", "r²SCAN single point with density of states (5 atoms, 147 k-points, 1,176-point k-mesh for the density of states): 15 s on 4 vCPUs (AMD EPYC).", "r²SCAN+SOC single point with density of states (5 atoms, 147 k-points, 1,176-point k-mesh for the density of states): 16 s on 16 vCPUs (AMD EPYC).", "Together these used 26 vCPU-minutes."]}}